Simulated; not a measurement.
{"formula": "VRu2Ir", "space_group": "Amm2", "property": "electric field gradients and quadrupole couplings", "method": {"name": "r²SCAN", "program": "dft", "known_error": "These runs use the DFT code's usual PAW data, as the ground state did."}, "notes": ["The gradients are for atoms at rest. Vzz is the tensor's principal value of largest size. A coupling is the size of eQVzz/h, for the isotope's tabulated quadrupole moment Q (Stone, IAEA, INDC(NDS)-0833, 2021). A site's number counts its element's sites in the structure's order.", "Spin–orbit coupling is left out, which can move the gradients at and beside Ir. In our tests it moved some heavy elements' by next to nothing, and Bi's in Bi₂Se₃ by over half.", "The gradients are those of the magnetic state, whose order, uneven filling of the orbitals or slight distortion can give a site a gradient or an asymmetry that the structure's symmetry forbids. Where it makes a site's atoms differ, the largest is given. An NQR line leaves out the hyperfine field of that order, which would split it.", "The remaining notes are on the crystal's structure and ground state.", "r²SCAN can give a metal moments that are too large, or that the real one lacks, and can choose the wrong order."], "caution": "Some of these results are doubtful; see the notes after them.", "values": {"sites": {"V1": {"Vzz_1e21_V_per_m2": -1.48, "asymmetry": 0.17, "isotope": "51V", "quadrupole_coupling_size_MHz": 1.87, "highest_NQR_line_MHz": 0.399}, "V2": {"Vzz_1e21_V_per_m2": -1.84, "asymmetry": 0.22, "isotope": "51V", "quadrupole_coupling_size_MHz": 2.31, "highest_NQR_line_MHz": 0.493}, "Ru1": {"Vzz_1e21_V_per_m2": 1.47, "asymmetry": 0.99, "isotope": "101Ru", "quadrupole_coupling_size_MHz": 16.3, "highest_NQR_line_MHz": 4.33}, "Ru2": {"Vzz_1e21_V_per_m2": 1.15, "asymmetry": 0.32, "isotope": "101Ru", "quadrupole_coupling_size_MHz": 12.8, "highest_NQR_line_MHz": 3.76}, "Ru3": {"Vzz_1e21_V_per_m2": -0.53, "asymmetry": 0.83, "isotope": "101Ru", "quadrupole_coupling_size_MHz": 5.89, "highest_NQR_line_MHz": 1.6}, "Ir": {"Vzz_1e21_V_per_m2": -0.99, "asymmetry": 0.8, "Vzz_axis": "towards a neighbouring Ir", "isotope": "191Ir", "quadrupole_coupling_size_MHz": 19.6, "highest_NQR_line_MHz": 10.8}}}, "structure": {"cell": {"a": 4.266, "b": 5.415, "c": 9.396}, "sites": [["V", "2a", 0, 0, 0], ["V", "2b", 0.5, 0, 0.3349], ["Ru", "2a", 0, 0, 0.498], ["Ru", "2b", 0.5, 0, 0.8365], ["Ru", "4d", 0, 0.2474, 0.2538], ["Ir", "4e", 0.5, 0.2483, 0.0826]], "relaxed_in": "r²SCAN", "starting_structure": "a calculated one from the Open Quantum Materials Database"}, "ground_state": {"method": "r²SCAN", "program": "dft", "energy_above_hull_meV_per_atom": 28, "magnetic_order": "ferromagnetic"}, "notes_on_the_results": {"notes": ["At Ir, a coarser mesh of k-points changes the gradient by 15%.", "By Löwdin's projections in the DFT code, Ir's d orbitals hold 7.87 electrons, and dxy + dx²−y² − (dxz + dyz)/2 − dz² is +0.03, with z along the axis of Vzz. These counts move charge from anions to cations, so they compare only between sites with like neighbours, and to about 0.03 electron. A positive imbalance makes Vzz more positive, but uneven p orbitals, which aren't counted, often outweigh it.", "The gradient at Ir is less sure than the known error says.", "At V1, V2, Ru1, Ru2 and Ru3, a coarser mesh of k-points may change the gradient by up to a quarter, or by 0.04 × 10²¹ V/m² where it is small.", "Where the asymmetry is near 1, Vzz's sign and axis say little.", "The remaining notes are on the crystal's structure and ground state.", "Another structure of this formula, one from OQMD in space group P1, lies 21 meV per atom below the crystal."]}, "run_times": {"this_property": ["r²SCAN single point with electric field gradients (8 atoms, 3,510 k-points, spin-polarised): 2.1 min on 16 vCPUs (Intel Xeon).", "r²SCAN single point with electric field gradients on a coarser k-mesh as a check (8 atoms, 1,728 k-points, spin-polarised): 1.9 min on 16 vCPUs (Intel Xeon).", "r²SCAN single point (8 atoms, 864 k-points, spin-polarised): 95 s on 16 vCPUs (Intel Xeon).", "Together these used 90 vCPU-minutes."]}}